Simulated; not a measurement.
{"formula": "CuAg6Zn5", "space_group": "Immm", "property": "electric field gradients and quadrupole couplings", "method": {"name": "r²SCAN", "program": "dft", "known_error": "In our tests on 74 crystals, 83 quadrupole couplings of various elements lay typically 10% from the measured ones, and within 25% four times in five, though small ones can be far off."}, "notes": ["The gradients are for atoms at rest. Vzz is the tensor's principal value of largest size. A coupling is the size of eQVzz/h, for the isotope's tabulated quadrupole moment Q (Stone, IAEA, INDC(NDS)-0833, 2021). A site's number counts its element's sites in the structure's order."], "caution": "Some of these results are doubtful; see the notes after them.", "structure": {"cell": {"a": 4.107, "b": 7.276, "c": 12.33}, "sites": [["Cu", "2a", 0, 0, 0], ["Ag", "4h", 0, 0.25, 0.5], ["Ag", "8l", 0, 0.2496, 0.1659], ["Zn", "2d", 0.5, 0, 0.5], ["Zn", "4i", 0, 0, 0.3317], ["Zn", "4j", 0.5, 0, 0.1623]], "relaxed_in": "r²SCAN", "starting_structure": "a calculated one from the Alexandria database"}, "values": {"sites": {"Cu": {"Vzz_1e21_V_per_m2": -0.63, "asymmetry": 0.04, "Vzz_axis": "along b", "isotope": "63Cu", "quadrupole_coupling_size_MHz": 3.33, "highest_NQR_line_MHz": 1.66}, "Ag1": {"Vzz_1e21_V_per_m2": -2.37, "asymmetry": 0.81}, "Ag2": {"Vzz_1e21_V_per_m2": 2.4, "asymmetry": 0.55}, "Zn1": {"Vzz_1e21_V_per_m2": -0.97, "asymmetry": 0.07, "isotope": "67Zn", "quadrupole_coupling_size_MHz": 2.87, "highest_NQR_line_MHz": 0.86}, "Zn2": {"Vzz_1e21_V_per_m2": -0.36, "asymmetry": 0.03, "isotope": "67Zn", "quadrupole_coupling_size_MHz": 1.07, "highest_NQR_line_MHz": 0.322}, "Zn3": {"Vzz_1e21_V_per_m2": -0.23, "asymmetry": 0.66, "isotope": "67Zn", "quadrupole_coupling_size_MHz": 0.666, "highest_NQR_line_MHz": 0.186}}}, "ground_state": {"method": "r²SCAN", "program": "dft", "energy_above_hull_meV_per_atom": 51, "magnetic_order": "none"}, "notes_on_the_results": {"notes": ["At Cu, a coarser mesh of k-points changes the gradient by 13%.", "By Löwdin's projections, Cu's d orbitals hold 9.85 electrons, and dxy + dx²−y² − (dxz + dyz)/2 − dz² is 0.00, with z along the axis of Vzz. These counts move charge from anions to cations, so they compare only between sites with like neighbours, and to about 0.03 electron. A positive imbalance makes Vzz more positive, but uneven p orbitals, which aren't counted, often outweigh it.", "At Ag1, Ag2, Zn1, Zn2 and Zn3, a coarser mesh of k-points may change the gradient by up to a quarter, or by 0.04 × 10²¹ V/m² where it is small.", "Where the asymmetry is near 1, Vzz's sign and axis say little."]}, "run_times": {"this_property": ["r²SCAN single point with electric field gradients (12 atoms, 1,080 k-points): 33 s on 16 vCPUs (Intel Xeon).", "r²SCAN single point with electric field gradients (12 atoms, 480 k-points): 40 s on 4 vCPUs (AMD EPYC).", "r²SCAN single point (12 atoms, 480 k-points): 59 s on 4 vCPUs (AMD EPYC).", "Together these used 15 vCPU-minutes."]}}